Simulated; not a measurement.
{"material": "amorphous Si₇₃Mg₁₅Y₁₂ oxide", "family": "silicate glasses and oxynitrides", "design": {"base": "Si", "second": "Y", "second_percent": 12, "third": "Mg", "third_percent": 15, "fourth": null, "fourth_percent": 0, "nitrogen": 0}, "nominal_atomic_percent": {"Mg": 5.38, "O": 64.16, "Si": 26.16, "Y": 4.3}, "method": "One cell of this glass, which learned potentials quenched from the melt and DFT then relaxed. One cell's values scatter about the glass's. Springs kept the hot anions from pairing. So fast a quench leaves more disorder than a real glass has, and the composition may really crystallise or unmix. VASP then calculated the cells in r²SCAN+rVV10 at one k-point, without spin. A cell counts as relaxed if no force is over 0.15 eV/Å. A learned potential proposes how the ions follow a strain or a field, and directions in which it slides are pinned. That can leave one cell's modulus a fifth too high. The moduli are Voigt's averages, an upper bound. Neighbours are counted within 1.32 times the cation's usual distance to its three nearest anions, and their means are over the cations. The mean bond length averages each kind of bond's median. The formation energy is from the elements' crystals and molecules, whose runs had their own cutoff and k-meshes, with no correction. The electrons' responses are plain r²SCAN's. The spectrum is of independent electrons on a finer mesh, with the empty bands raised by HSE06's shift. Tauc's line is fitted where α is 30,000 to 200,000 per cm, and no gap is given where it ends well below the cells' lowest transitions. The index is at 633 nm, from ε∞ in a finite field, with that spectrum's dispersion.", "check_against_measurements": {"summary": "Against measurements on dense films and bulk glasses of oxides and oxynitrides, this method's mean error, and its root-mean-square error in a change, were: density 1% low and 5% (45 cases); Young's modulus 18% low and 21% (29 cases); index 1% high and 3% (34 cases); dielectric constant κ 3% low and 37% (76 cases); Tauc gap 13% low and 23% (31 cases, and 1 with no value). Over amorphous materials of all sorts, they were 1% high and 2% for 50 bond lengths, and 1% high and 13% for 53 coordination numbers. No formation energy or thermal conductivity was compared.", "properties": {"density": {"bar": "met", "least_change_taken_as_resolved": "12%"}, "Young's modulus": {"bar": "missed, with an error in a change of 21% (23% among films), against a bar of 11% and 64% for predicting no change", "least_change_taken_as_resolved": "26%"}, "refractive index": {"bar": "missed, with an error in a change of 4.1% among films, against a bar of 3.5% and 19% for predicting no change", "least_change_taken_as_resolved": "7%"}, "dielectric constant κ": {"bar": "missed, with an error in a change of 37% (45% among films), against a bar of 15% and 90% for predicting no change", "least_change_taken_as_resolved": "45%"}, "Tauc gap": {"bar": "missed, with an error in a change of 23%, against a bar of 9% and 39% for predicting no change", "least_change_taken_as_resolved": "26%"}, "mean bond length": {"bar": "missed, with an error in a change of 2.7% among films, against a bar of 2% and 22% for predicting no change", "least_change_taken_as_resolved": "4%"}, "mean coordination number": {"bar": "missed, with an error in a change of 13% (15% among films), against a bar of 10% and 69% for predicting no change", "least_change_taken_as_resolved": "17%"}}}, "atoms_in_the_cell": {"Mg": 5, "O": 63, "Si": 26, "Y": 4}, "density_g_per_cm3": 2.774, "youngs_modulus_gpa": 87.579, "mean_coordination": 4.4, "mean_bond_length_angstrom": 1.807, "formation_energy_ev_per_atom": -3.07, "bulk_modulus_gpa": 56.705, "shear_modulus_gpa": 35.24, "failures": [], "structure_from_the_learned_potential": {"cubic_cell_side_angstrom": 11.025, "positions_angstrom": {"Mg": [[3.749, 0.213, 3.653], [6.351, 1.564, 3.413], [11.017, 0.146, 6.717], [8.104, 3.795, 4.919], [3.717, 7.786, 2.465]], "O": [[0.59, 6.925, 7.946], [10.591, 6.232, 2.856], [7.469, 1.803, 5.015], [10.941, 5.922, 5.577], [9.858, 3.39, 5.529], [1.136, 4.449, 7.376], [9.338, 2.401, 0.173], [7.894, 10.21, 9.326], [10.105, 3.78, 2.223], [7.218, 10.258, 5.672], [10.928, 2.508, 8.889], [10.06, 1.095, 2.25], [6.175, 4.267, 4.466], [1.666, 6.247, 10.312], [7.386, 2.193, 2.025], [3.245, 7.052, 8.435], [7.148, 10.208, 0.887], [5.602, 7.972, 9.697], [5.212, 8.604, 1.401], [7.107, 3.905, 0.047], [1.962, 6.034, 3.759], [9.714, 5.098, 7.894], [2.933, 9.221, 3.574], [6.458, 6.405, 0.566], [1.072, 2.951, 4.063], [7.562, 5.259, 6.487], [3.349, 2.164, 10.95], [3.738, 4.602, 10.038], [3.887, 9.166, 7.036], [9.082, 0.649, 6.956], [2.755, 1.04, 2.116], [3.854, 6.846, 0.54], [7.55, 3.299, 8.115], [2.374, 10.93, 8.059], [5.191, 3.104, 6.578], [8.901, 5.661, 0.848], [5.537, 7.316, 6.8], [5.395, 10.604, 9.763], [2.576, 2.71, 8.521], [10.598, 0.936, 4.846], [10.953, 10.697, 8.686], [1.704, 0.079, 10.691], [3.019, 6.836, 5.948], [5.154, 2.624, 9.089], [0.542, 8.088, 4.38], [4.559, 2.289, 3.939], [7.267, 1.371, 10.45], [4.556, 6.642, 3.809], [0.913, 1.986, 6.565], [8.268, 5.266, 3.496], [7.712, 5.682, 9.323], [3.57, 4.395, 4.879], [0.921, 2.326, 0.914], [5.496, 10.9, 2.856], [6.96, 8.828, 3.299], [9.091, 10.168, 3.801], [2.576, 4.759, 1.382], [8.295, 7.929, 5.277], [1.511, 9.965, 5.805], [3.683, 0.349, 5.606], [6.556, 1.018, 7.412], [0.656, 10.338, 3.225], [1.604, 8.79, 9.503]], "Si": [[0.069, 2.502, 5.2], [0.029, 5.602, 7.164], [1.473, 9.366, 4.226], [10.408, 2.436, 1.416], [6.095, 2.552, 7.801], [6.825, 10.804, 10.411], [1.399, 10.375, 9.264], [9.39, 5.252, 2.366], [2.916, 5.538, 0.059], [3.338, 5.991, 4.625], [7.689, 2.494, 0.536], [7.666, 0.743, 6.195], [5.339, 7.479, 0.128], [7.964, 9.274, 4.546], [3.974, 7.509, 7.067], [7.585, 5.442, 10.933], [1.743, 7.247, 9.035], [8.114, 4.89, 7.934], [6.232, 9.7, 2.113], [4.937, 3.458, 5.023], [10.321, 0.125, 3.482], [2.935, 10.444, 6.608], [2.185, 1.28, 0.63], [3.692, 3.032, 9.627], [0.431, 6.506, 4.175], [1.087, 2.927, 7.929]], "Y": [[2.688, 3.237, 2.849], [9.299, 1.116, 9.106], [6.74, 6.445, 4.859], [6.134, 9.343, 8.137]]}}, "structure_relaxed_by_dft": {"cubic_cell_side_angstrom": 10.987, "positions_angstrom": {"Mg": [[3.754, 0.213, 3.666], [6.318, 1.573, 3.389], [10.965, 0.103, 6.7], [8.072, 3.776, 4.876], [3.685, 7.758, 2.438]], "O": [[0.579, 6.912, 7.885], [10.533, 6.283, 2.822], [7.434, 1.789, 4.989], [10.885, 5.873, 5.534], [9.805, 3.357, 5.532], [1.149, 4.428, 7.336], [9.311, 2.438, 0.168], [7.884, 10.186, 9.284], [10.101, 3.805, 2.219], [7.2, 10.19, 5.649], [10.902, 2.527, 8.9], [10.036, 1.111, 2.232], [6.141, 4.246, 4.438], [1.623, 6.187, 10.255], [7.394, 2.215, 2.044], [3.227, 7.008, 8.406], [7.151, 10.152, 0.889], [5.579, 7.945, 9.626], [5.174, 8.587, 1.378], [7.056, 3.901, 0.049], [1.935, 6.025, 3.734], [9.687, 5.069, 7.867], [2.943, 9.185, 3.588], [6.417, 6.397, 0.558], [1.069, 2.922, 4.067], [7.533, 5.219, 6.445], [3.369, 2.149, 10.953], [3.738, 4.584, 10.017], [3.873, 9.134, 7.026], [9.05, 0.63, 6.927], [2.737, 1.015, 2.146], [3.809, 6.849, 0.504], [7.545, 3.258, 8.087], [2.376, 10.896, 8.06], [5.168, 3.095, 6.57], [8.867, 5.656, 0.82], [5.528, 7.298, 6.754], [5.381, 10.564, 9.739], [2.583, 2.683, 8.514], [10.556, 0.908, 4.834], [10.906, 10.673, 8.673], [1.705, 0.061, 10.682], [3.001, 6.827, 5.922], [5.157, 2.599, 9.081], [0.537, 8.077, 4.417], [4.528, 2.273, 3.927], [7.251, 1.365, 10.436], [4.534, 6.613, 3.774], [0.896, 1.955, 6.57], [8.236, 5.258, 3.471], [7.669, 5.66, 9.271], [3.542, 4.383, 4.876], [0.939, 2.333, 0.912], [5.487, 10.868, 2.841], [6.914, 8.768, 3.29], [9.035, 10.139, 3.74], [2.564, 4.769, 1.398], [8.318, 7.87, 5.224], [1.519, 9.96, 5.794], [3.713, 0.361, 5.614], [6.527, 0.99, 7.38], [0.654, 10.289, 3.199], [1.585, 8.747, 9.483]], "Si": [[0.059, 2.471, 5.201], [0.03, 5.572, 7.12], [1.476, 9.342, 4.225], [10.386, 2.46, 1.408], [6.078, 2.526, 7.78], [6.818, 10.76, 10.381], [1.388, 10.335, 9.248], [9.36, 5.265, 2.339], [2.889, 5.522, 0.055], [3.309, 5.976, 4.6], [7.666, 2.504, 0.545], [7.638, 0.721, 6.161], [5.299, 7.469, 0.102], [7.948, 9.217, 4.512], [3.964, 7.48, 7.046], [7.54, 5.435, 10.881], [1.72, 7.211, 8.994], [8.088, 4.859, 7.892], [6.208, 9.656, 2.1], [4.906, 3.442, 5.013], [10.284, 0.123, 3.452], [2.94, 10.424, 6.609], [2.192, 1.262, 0.652], [3.698, 3.01, 9.618], [0.409, 6.505, 4.154], [1.097, 2.913, 7.919]], "Y": [[2.672, 3.225, 2.834], [9.257, 1.156, 9.061], [6.711, 6.422, 4.813], [6.134, 9.324, 8.089]]}}, "run_times": ["melt and quench on the learned potential PET-MAD-S 1.6 (with VASP's single points, to correct its pressure), 6 runs (98 to 103 atoms): 7,668 to 8,229 s each on 4 vCPUs (AMD EPYC).", "r²SCAN+rVV10 relaxation in VASP, 6 runs (98 to 103 atoms): 301 to 908 s each on 16 vCPUs (AMD EPYC, Intel Xeon).", "r²SCAN response to a field in VASP, 4 runs (98 to 100 atoms): 1,310 to 2,576 s each on 16 vCPUs (AMD EPYC).", "r²SCAN response to a field in VASP (again, by damped steps, as the Born charges had missed their sum rule) (98 atoms): 2,973 s on 16 vCPUs (AMD EPYC).", "r²SCAN+rVV10 force constants in VASP, 4 runs (98 to 100 atoms): 659 to 841 s each on 16 vCPUs (AMD EPYC).", "r²SCAN+rVV10 elastic constants in VASP, 6 runs (98 to 103 atoms): 738 to 1,016 s each on 16 vCPUs (AMD EPYC, Intel Xeon).", "HSE06 levels in VASP, 4 runs (98 to 100 atoms): 100 to 191 s each on 16 vCPUs (AMD EPYC, Intel Xeon).", "r²SCAN optical spectrum in VASP, 4 runs (98 to 100 atoms): 357 to 880 s each on 16 vCPUs (AMD EPYC, Intel Xeon)."]}